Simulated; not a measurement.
{"step": "CH3C(CH2)(CH3)NH2* → CH3C(CH2)CH3* + NH2*", "face": "Cu(111)", "about": "Part of a network of reactions for the thermal atomic layer deposition of Cu on itself. The slab was cut from the crystal at rev-vdW-DF2's lattice (a = 3.608 Å), and is 6.2 Å thick, with its lowest 50% of atoms held. In rev-vdW-DF2's tests of this slab with Cl, CO and an adatom, a finer k-mesh than the energies' moved an energy of adsorption by up to 0.02 eV (1.4%), a wider cell (where the site was the same) by 0.03 eV (2.2%), and more held layers by 0.04 eV (3.0%), where the percentages are of those energies' mean size.", "method": "Plane-wave PAW DFT in our DFT code. rev-vdW-DF2 made the structures and vibrations, from starts that learned potentials proposed, and r²SCAN+rVV10, optB88-vdW and RPBE are single points on those structures. optB88-vdW is close kin to rev-vdW-DF2, so their agreement shows little, and RPBE has no dispersion, so it binds large fragments too weakly. A star marks what is adsorbed. Each fragment is alone in its cell on a clean face, where a film that grows is crowded and rough. Energies are electronic, with no zero-point energy unless they say so. The slab is Cu64, with its lowest 32 atoms held, in a cell of 0.90 nm² by 25 Å, with a dipole correction. Its k-mesh is 2×2 shifted for structures and 4×4 shifted for energies, which are extrapolated from a Gaussian smearing of 0.2 eV. Each energy had a search for lower electronic states. rev-vdW-DF2's also tested for a magnet, and the other methods have spin only where it found one. Wavenumbers are with the slab held still, so by the reduced mass the stretch of a bond to one of its atoms is too low, by up to about half where that atom is much the lighter. Reactants and products are each at their lowest found, and apart, from runs that aren't among those timed here. Atoms count as bonded within 1.22 times the sum of their covalent radii plus 0.1 Å, and hollows of different stacking aren't told apart.", "search": "The learned potential PET-MAD began 18 scans and 40 guesses with the bonds half made, and refined the lowest, which it also tried at 24 other places. Another learned potential climbed from 32 copies of the lowest tops. DFT tried 4 of the lowest paths, and a lower one may exist. Moves between sites and conformers are taken to be faster than the step. One calculator jumped between all these structures, which is the likely cause of any warning on its trajectory's energy.", "known_errors": ["Against 15 barriers of small molecules on Ru, Rh, Ir and NiAl, derived from measurements (three are those of functionals that match molecular beams, one of them RPBE), the mean absolute error was 0.41 eV (46% of the mean size) in rev-vdW-DF2, 0.50 (55%) in r²SCAN+rVV10, 0.35 (39%) in optB88-vdW and 0.16 (18%) in RPBE. On average rev-vdW-DF2 put the 7 from the gas 0.56 eV (77%) too low, the 5 splittings on the surface 0.29 eV (31%) too low and the 3 recombinations 0.28 eV (22%) too high. In rev-vdW-DF2, 29 differences between them of over 0.2 eV (0.87 on average) were 58% off, and 86% had the right sign. So rev-vdW-DF2 missed our pass mark (0.2 eV and 25%, with differences under 50% off and 85% right in sign). RPBE met it. Trends between faces are barely tested. No measured case had a halogen, a precursor or a large ligand, or was on Mo or a silicide.", "A random 162 steps were searched again on PET-MAD alone, about three times as hard and from another seed. In rev-vdW-DF2 its top was over 0.1 eV lower (about 14% of a typical barrier) in 24, and that much higher in 11. Only 10 of the lower ones were converged saddles that lead to the products, and those were at most 0.5 eV lower.", "As a test of the program alone, VASP made r²SCAN+rVV10 single points on the same structures for 1099 steps of smaller fragments without spin. Its barriers differed from our DFT code's by a mean 0.004 eV (0.6% of their mean size), and by at most 0.03."], "outcome": "The top is a saddle that was converged on DFT's forces, with a negative curvature along its mode. DFT relaxations from its two sides gave the structures before and after it. Those could stop at 0.05 eV/Å, so either may be a shelf and no true minimum.", "top_above_the_reactants_eV": {"rev-vdW-DF2": 1.14, "r²SCAN+rVV10": 1.2, "optB88-vdW": 1.07, "RPBE": 1.01, "range": "0.19 eV, 17% of their mean size (0.13 eV without RPBE)"}, "reaction_energy_eV": {"rev-vdW-DF2": 0.12, "r²SCAN+rVV10": 0.04, "optB88-vdW": 0.06, "RPBE": 0.06, "range": "0.08 eV, of values near zero (0.08 eV without RPBE)", "signs": "agree"}, "rates": {"about": "By transition-state theory, at kT/h over the highest in free energy of the top and the two sides, with no tunnelling, diffusion or count of equivalent paths. Where two fragments meet, a constant is per site, and is to be multiplied by both coverages. The adsorbate's atoms vibrate harmonically on a rigid slab, with imaginary modes and those under 50 cm⁻¹ raised to that, which understates the entropy of what is loosely bound.", "°C": [200, 300, 400], "forward": {"rev-vdW-DF2_zero_point_change_to_the_top_eV": -0.13, "rev-vdW-DF2_prefactor_over_the_top_at_300_°C_per_s": "1.3e+14", "log10_rate_constant_per_s": {"rev-vdW-DF2": [3.3, 5.3, 6.7], "r²SCAN+rVV10": [2.6, 4.7, 6.2], "optB88-vdW": [4.0, 5.9, 7.2], "RPBE": [4.6, 6.4, 7.7], "range": [2.0, 1.7, 1.5], "range_without_RPBE": [1.4, 1.2, 1.0]}}, "backward": {"rev-vdW-DF2_zero_point_change_to_the_top_eV": -0.03, "rev-vdW-DF2_prefactor_over_the_top_at_300_°C_per_s": "3.7e+12", "log10_rate_constant_per_s": {"rev-vdW-DF2": [2.1, 3.9, 5.2], "r²SCAN+rVV10": [0.6, 2.7, 4.2], "optB88-vdW": [2.2, 4.0, 5.3], "RPBE": [2.7, 4.5, 5.7], "range": [2.1, 1.8, 1.5], "range_without_RPBE": [1.6, 1.3, 1.1]}}}, "in_rev-vdW-DF2": {"apart": {"CH3C(CH2)(CH3)NH2*": "C to 1 Cu; N to 1 Cu", "CH3C(CH2)CH3*": "no bond to the slab", "NH2*": "N to 2 Cu"}, "along_the_path": {"before": {"eV_against_the_top_on_the_structures_mesh": -1.15, "parting_C4–N13_Å": 1.5, "bonded": "C to 1 Cu; N to 1 Cu"}, "top": {"eV_against_the_top_on_the_structures_mesh": 0.0, "parting_C4–N13_Å": 2.39, "bonded": "C to 1 Cu; N to 1 Cu"}, "after": {"eV_against_the_top_on_the_structures_mesh": -0.92, "parting_C4–N13_Å": 4.25, "bonded": "N to 2 Cu"}}, "at_the_top": {"bonds_to_the_slab_Å": {"C1–Cu(s)": [2.19], "N13–Cu(s)": [1.92]}, "own_bonds_Å": {"C1–C4": 1.4, "C4–C5": 1.5, "C4–C9": 1.5}, "bader_charge_e": -0.32, "bader_charges_e": {"C1": -0.17, "C4": 0.06, "C5": 0.04, "C9": 0.04, "N13": -0.98}, "work_function_eV": {"clean": 5.02, "with_it": 3.99}, "d_band_centre_of_the_bonded_atoms_when_clean_eV": -2.44, "largest_move_of_a_slab_atom_Å": 0.2, "wavenumbers_cm-1": "267i 44 50 53 64 128 173 216 237 259 337 385 412 445 479 664 676 716 782 816 906 963 1011 1016 1039 1270 1317 1345 1360 1414 1420 1422 1440 1468 1477 2907 2911 2954 2959 2979 3021 3026 3043 3299 3398", "structure_Å": "C1 0.00 0.00 2.36; H2 -0.59 -0.92 2.23; H3 -0.60 0.91 2.45; C4 1.12 -0.11 3.19; C5 1.60 -1.47 3.58; H6 1.60 -2.16 2.72; H7 2.61 -1.46 4.02; H8 0.91 -1.89 4.34; C9 1.45 1.04 4.10; H10 1.30 2.01 3.60; H11 0.76 1.01 4.96; H12 2.47 0.99 4.50; N13 3.14 0.30 1.99; H14 3.89 -0.25 2.43; H15 3.30 1.28 2.28; Cu(s) 0.39 0.06 0.20; Cu(s) 2.99 0.05 0.09"}}, "run_times": ["a search for a fragment's poses with the learned potential PET-MAD (79 atoms): 500 s on 16 vCPUs (AMD EPYC).", "a search for a step's saddles with the learned potential PET-MAD (79 atoms): 957 s on 16 vCPUs (AMD EPYC).", "rev-vdW-DF2 search for a saddle and its ends in our DFT code, with the learned potential PET-MAD choosing the steps, 2 runs (79 atoms): 1,118 to 2,092 s each on 16 vCPUs (Intel Xeon).", "rev-vdW-DF2 relaxation of a slab in our DFT code (64 atoms): 33 s on 16 vCPUs (AMD EPYC).", "rev-vdW-DF2 single point on a slab in our DFT code, with a search for lower electronic states, 3 runs (64 to 79 atoms): 22 to 828 s each on 16 vCPUs (AMD EPYC, Intel Xeon).", "r²SCAN+rVV10 single point on a slab in our DFT code, with a search for lower electronic states, 2 runs (64 to 79 atoms): 210 to 384 s each on 16 vCPUs (AMD EPYC).", "optB88-vdW single point on a slab in our DFT code, with a search for lower electronic states, 2 runs (64 to 79 atoms): 73 to 103 s each on 16 vCPUs (Intel Xeon).", "RPBE single point on a slab in our DFT code, with a search for lower electronic states, 2 runs (64 to 79 atoms): 50 to 105 s each on 16 vCPUs (AMD EPYC).", "searches for saddles and their ends with a learned potential, and not DFT (79 atoms): 19 s on one shared H100.", "rev-vdW-DF2 force constants of an adsorbate by finite differences in our DFT code, 3 runs (79 atoms): 454 to 595 s each on 16 vCPUs (AMD EPYC)."]}